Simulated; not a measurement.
{"formula": "HfZn2", "space_group": "Fd-3m", "property": "sound speeds, the Debye temperature, and rough estimates of the thermal conductivity", "method": {"name": "Christoffel's equation for sound, starting from the crystal as relaxed in rev-vdW-DF2", "program": "VASP 6.6.1", "run_in": "rev-vdW-DF2", "by_quantity": ["Debye temperature, longitudinal speed of sound, transverse speed of sound: rev-vdW-DF2, from the elastic constants"], "in_general": "The elastic constants, from strained cells in the ground state's own method, give the speeds and the Debye temperature. Cahill's model gives the conductivity of a glass, and Slack's formula a rough one for the crystal, with no scattering calculated and the anharmonicity guessed from Poisson's ratio. In our test on 51 measured crystals, with r²SCAN's elastic constants, Slack's was typically off by a factor of 2.6, either way. The ground state's own program gives the stresses. Our own scripts fit the elastic constants to them, and apply the published formulas."}, "structure": {"origin_choice": 2, "cell": {"a": 7.286}, "sites": [["Hf", "8a", 0.125, 0.125, 0.125], ["Zn", "16d", 0.5, 0.5, 0.5]], "relaxed_in": "rev-vdW-DF2", "starting_structure": "a measured one from the Crystallography Open Database"}, "values": {"longitudinal_sound_speed_of_a_polycrystal_in_km/s": 4.32, "shear_sound_speed_of_a_polycrystal_in_km/s": 2.38, "Debye_mean_of_the_sound_speeds_in_km/s": 2.65, "highest_sound_speed_in_any_direction_in_km/s": 4.34, "lowest_sound_speed_in_any_direction_in_km/s": 2.34, "acoustic_impedance_of_a_polycrystal_in_MRayl": 45.9, "Debye_temperature_from_the_elastic_constants_in_K": 312, "least_lattice_thermal_conductivity_at_300_K_by_Cahill's_model_in_W/(m_K)": 0.74, "lattice_thermal_conductivity_at_300_K_by_Slack's_formula_in_W/(m_K)": null}, "notes_on_the_results": {"notes": ["Sound, from the elastic constants by VASP's rev-vdW-DF2: in a polycrystal 4.32 km/s lengthwise and 2.38 in shear, from a bulk modulus of 118 GPa, a shear modulus of 60.1 GPa and a density of 10.62 g/cm³. Its acoustic impedance is 45.9 MRayl.", "The three waves' speeds in km/s are 4.29, 2.40 and 2.40 along a. Over all directions they range from 2.34 to 4.34.", "Debye temperature: 312 K, from a mean speed of 2.65 km/s, which is over the single crystal's directions and weights the slowest waves most.", "Cahill's model gives 0.74 W/(m K) at 300 K for the conductivity that its lattice would have as a glass, which is roughly the least that it could have.", "In rev-vdW-DF2 it is a metal, whose electrons carry and scatter heat, so Slack's estimate is left out."]}, "run_times": {"this_calculation": ["The learned potential PET-OMat, finite-difference Hessian to precondition DFT's relaxation, 3 runs (6 atoms): 1 to 12 s each on 4 vCPUs (AMD EPYC), summing to 25 s.", "VASP, rev-vdW-DF2 relaxation in a fixed cell for the elastic constants, 3 runs (6 atoms, 13×13×13 k-mesh, spin-polarised): from 94 s (1 step) to 16 min (3 steps) on 16 vCPUs, summing to 28 min.", "Together these used 7.6 vCPU-hours."]}}